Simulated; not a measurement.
{"formula": "Sc2(SeO3)2(SeO4)", "space_group": "P2_1/c", "property": "point defect", "of": {"defect": "Cl on O's site", "site": ["O", "4e", 0.2294, 0.5282, 0.4784]}, "method": {"name": "DD-RSH-CAM supercell at one k-point, with the atoms held where r²SCAN left them after a search in PBEsol, and corrected for its size", "program": "VASP 6.6.1, with our DFT code for the band gap and the permittivities, and pydefect 0.10.1 for the correction", "known_error": "Seventeen donors' levels were 0.19 eV from measured ones on average, but the six deeper than 0.1 eV were 0.4 off and the worst 1.7."}, "notes": ["Only the nearest neighbours are listed, so longer bonds may be left out.", "In our tests on nine oxides of Zn, Cd or main-group metals, DD-RSH-CAM's gap was always wider than the measured one, by 0.7 eV on average. So this gap may be too wide, and levels may lie nearer one edge or both than is given.", "The remaining notes are on the crystal's structure and ground state.", "The gap in r²SCAN is typically 20 to 30% too narrow, by our tests."], "caution": "Some of these results are doubtful; see the notes after them.", "structure": {"cell": {"a": 6.555, "b": 10.881, "c": 12.775, "beta": 104.01}, "sites": [["Sc", "4e", 0.1991, 0.1602, 0.409], ["Sc", "4e", 0.2688, 0.7093, 0.5368], ["Se", "4e", 0.1397, 0.6478, 0.7794], ["Se", "4e", 0.2869, 0.1039, 0.0454], ["Se", "4e", 0.3207, 0.5304, 0.1491], ["O", "4e", 0.0701, 0.1954, 0.0011], ["O", "4e", 0.0808, 0.2208, 0.7714], ["O", "4e", 0.0896, 0.5089, 0.815], ["O", "4e", 0.1236, 0.6305, 0.0864], ["O", "4e", 0.2294, 0.5282, 0.4784], ["O", "4e", 0.2734, 0.725, 0.8833], ["O", "4e", 0.2901, 0.6357, 0.6934], ["O", "4e", 0.3121, 0.0743, 0.5531], ["O", "4e", 0.4124, 0.1808, 0.9611], ["O", "4e", 0.4913, 0.1319, 0.3688]], "relaxed_in": "r²SCAN", "starting_structure": "a measured one from the Crystallography Open Database"}, "values": {"host_band_gap_eV": 7.74, "stable_charges": [1, 0, -1], "transition_levels": [{"charges": "+1/0", "above_valence_band_eV": 3.78, "below_conduction_band_eV": 3.96}, {"charges": "0/-1", "above_valence_band_eV": 4.8, "below_conduction_band_eV": 2.94}]}, "ground_state": {"method": "r²SCAN", "program": "our DFT code", "energy_above_hull_meV_per_atom": 0, "magnetic_order": "none"}, "notes_on_the_results": {"notes": ["Charges from +1 to −1 were calculated, in a supercell of 120 atoms whose images lie 12.7 Å apart. There, at one mean-value k-point, away from Γ, VASP relaxed 13 defect structures with PBEsol, and then, with r²SCAN, the best at each charge that the defect held. A relaxation stops, often at its first step in the second functional, once it is predicted to gain under 4 meV more in the first or 8 meV in the second, and that gain is counted. One that runs out of steps may have up to 50 meV left. The size correction (after Kumagai and Oba) uses a static permittivity of 6.9 to 11.3 by axis. Of three sites it is on the one that is lowest at a charge of +1, by 0.68 and 0.72 eV in PBEsol. Its other charges were started only there, and on another site its levels may differ. Of the ten sites that O has, only three were calculated.", "VASP then ran DD-RSH-CAM on three of the defect's structures and on the perfect cell, with the atoms held. Those are the states that were stable in r²SCAN or might become so, and the hybrid hasn't tested any other charge. The valence-band top is the perfect cell's highest level, moved by r²SCAN's step from its k-point to the true top, and the gap of 7.7 eV is DD-RSH-CAM's by our DFT code. DD-RSH-CAM's share of exact exchange falls from 100% at short range to 30% at long range, which is the inverse of the crystal's electronic permittivity, and is half way between at 0.4 Å.", "As the Fermi level rises through the gap, the defect's charge goes from +1 to 0, then −1. (+1/0) lies 3.78 eV above the valence-band top and 3.96 eV below the conduction-band bottom. (0/−1) lies 4.80 eV above the valence-band top and 2.94 eV below the conduction-band bottom.", "Counting from the valence-band top, the study from r²SCAN's energies, in HSE06's gap of 5.7 eV, has (+1/0) at 2.53 eV; (0/−1) at 3.42 eV. That puts (+1/0) 3.13 eV and (0/−1) 2.24 eV below HSE06's conduction-band bottom.", "At a charge of +1, it has 1 Se at 2.27 Å and 1 Sc at 2.70 Å, where O had 1 Se at 1.67 Å and 1 Sc at 2.10 Å, and lies 0.8 Å off the site. At a charge of 0, with one unpaired electron and 64% of the atoms' spin on one Se, it has 1 Sc at 2.52 Å, 1 Se at 2.95 Å and 4 O at 2.99 to 3.05 Å, where O had 1 Se at 1.67 Å, 1 Sc at 2.10 Å and 4 O at 2.61 to 2.99 Å, and lies 1.1 Å off the site. At a charge of −1, it has 1 Sc at 2.50 Å and 2 O at 2.97 to 3.02 Å, where O had 1 Se at 1.67 Å, 1 Sc at 2.10 Å and 2 O at 2.83 to 2.99 Å (of which 1 Se is now 3.33 Å away), and lies 1.5 Å off the site, and one O atom has moved 0.8 Å away from the defect's site.", "At a charge of 0, DD-RSH-CAM leaves a force of 1.5 eV/Å, net of any in the perfect cell, on an atom, so that state might gain up to some tenths of an eV by relaxing."]}, "run_times": {"this_property": ["Our DFT code, r²SCAN DFPT permittivity and Born charges with their ground state (60 atoms, 16 k-points, further k-points of its own for the field's response): 43 s on 16 vCPUs (AMD EPYC).", "Our DFT code, RPA@r²SCAN dielectric matrix at one q-point with its ground state (60 atoms, 2 k-points, 3,688 empty bands, 100 eV screening cutoff): 10 min on 16 vCPUs (AMD EPYC).", "Our DFT code, DD-RSH-CAM single point (60 atoms, 6 k-points): 4.7 min on 32 vCPUs (AMD EPYC).", "Our DFT code, DD-RSH-CAM's screened stand-in single point with band energies (60 atoms, 6 k-points, bands at 4 k-points): 9.2 min on 32 vCPUs (AMD EPYC).", "Our DFT code, r²SCAN single point (60 atoms, 16 k-points): 17 s on 16 vCPUs (AMD EPYC).", "Our DFT code, HSE06 single point with band energies (60 atoms, 6 k-points, bands at 4 k-points): 6.6 min on 32 vCPUs (AMD EPYC).", "Our DFT code, r²SCAN single point with band energies (60 atoms, 30 k-points, bands at 4 k-points): 25 s on 16 vCPUs (AMD EPYC).", "Our DFT code, r²SCAN DFPT Γ-point phonons, permittivity and Born charges with their ground state (60 atoms, 16 k-points, further k-points of its own for the field's response): 7.9 min on 16 vCPUs (AMD EPYC).", "pydefect, finite-size charge corrections, 14 runs: 2 to 3 s each on 4 vCPUs, summing to 35 s.", "Its runs, timed or not, include those on the perfect crystal, and the semilocal search for the defect's structures."]}}